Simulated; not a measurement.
{"step": "H in the O vacancy → the vacancy + H on a nearby anion, in a cell of charge +1", "site": "a vacancy of O", "place": "4.8 Å into the bixbyite In₂O₃ from interface 2, bixbyite In₂O₃(001) over amorphous Al₂O₃", "stack": "amorphous Al₂O₃ on bixbyite In₂O₃(001)", "series": ["the reactions of one O vacancy (at O80, a vacancy of O) in a stack of amorphous Al₂O₃ on bixbyite In₂O₃(001), by the reagent", "the step H in the O vacancy → the vacancy + H on a nearby anion, in a cell of charge +1, at the O vacancy of bixbyite In₂O₃ in a stack of amorphous Al₂O₃ on bixbyite In₂O₃(001), by its depth at interface 2, bixbyite In₂O₃(001) over amorphous Al₂O₃"], "model": "The clean cell has 230 atoms and is 10.2 × 10.2 Å in the plane. It repeats 15 Å of bixbyite In₂O₃ and 12 Å of amorphous Al₂O₃, with no vacuum. The periodic stack has 15 Å of bixbyite In₂O₃(001), at its own lattice, and 12 Å of amorphous Al₂O₃, with two abrupt interfaces and no hydrogen. The glass was melted and quenched between the crystal's faces, with springs to keep the crystal whole, on the learned potential NEP89, and then annealed on the learned potential PET-MAD, while a restraint kept the layers from polarising along the normal. This one was chosen from 8 that r²SCAN relaxed, by their energies, gaps, built-in fields and odd coordinations. r²SCAN aged it by keeping whichever of 140 local disturbances lowered it, and relaxed its atoms and its period. It is one model of many possible local structures. The disorder of so small a cell leaves a built-in field of about 0.5 V/nm in the film, in HSE06, which shifts its levels with depth.", "method": "Plane-wave PAW DFT in our DFT code, with waves that fade out about a cutoff of 510 eV and end at 561, the one k-point (¼, ¼, ¼) and 0.01 eV of Gaussian smearing. A model of springs sketched routes for this step, with its possible partners and the sides from which they meet. A learned potential followed those, and proposed 4 routes. The meta-GGA r²SCAN took a single point at each one's top, and relaxed the ends of each, with all atoms free in a fixed lattice. It ran a climbing-image nudged elastic band of five inner images on 1 of them. The screened hybrid HSE06 then relaxed that route's ends and band again. The values in the double range-separated hybrid HISS are single points on HSE06's structures. A charge's periodic images are removed by this study's own solution of Komsa and Pasquarello's model for layered dielectrics. A band edge is the bulk's in the same functional, lined up by the potential in its layer. Every functional's start, top and end were solved with a search for lower electronic states. This is one step at one site of one model, and another mechanism can be lower. The energies have no vibrations, tunnelling or temperature.", "known_errors": "Against 10 measured activation energies of H₂'s reaction with dangling bonds and of the H's loss, with zero-point terms, HSE06 was 0.35 eV off on average (16% of their size). That missed our marks, but beat predicting no change between like cases. The others' mean misses were: HISS 0.36 eV (17%), r²SCAN 0.39 eV (18%). At the Si and Ge of a channel, its barriers counted from H₂ in the gas were on average 0.33 eV too low (21%), and its energies to free an H atom 0.48 eV too high (18%). Some of the measured barriers count from H₂ dissolved in the oxide, which could move that first error by 0.1 eV (6%) either way. Those are all in Si, SiGe, SiC or SiO₂, and no other material's, passivant's or step's energy was checked. In 162 cases drawn at random, a wider search from another seed found a top over 0.1 eV lower in r²SCAN for 11, by up to 1.05 eV (65% of its barrier). In 124 cases, VASP's r²SCAN barrier on the same structures differed by 0.01 eV on average (0.9%).", "conventions": "The reaction energy is the end's less the start's. Each is this route's own local minimum, with the reactants or the products side by side, and their lowest form can lie well under it. Atoms keep their numbers in the clean stack, but for added ones and the site's own H, which follow those, and z runs across the layers. Each near atom is given in one periodic image, so a bond may cross the cell's edge. An IAO charge is an atom's charge in our DFT code's intrinsic atomic orbitals. This thin cell's gap is wider than the bulk's, so it can hold a carrier on atoms that it would leave in a thick layer.", "bonds_in_HSE06": {"broken": ["In12–O89"], "formed": ["O89–H231"]}, "barrier_eV": {"HSE06": 1.52, "HISS": 1.65, "r²SCAN": 1.55}, "reverse_barrier_eV": {"HSE06": 0.96, "HISS": 1.02, "r²SCAN": 0.84}, "reaction_energy_eV": {"HSE06": 0.56, "HISS": 0.64, "r²SCAN": 0.71}, "agreement_of_the_functionals": {"spread_of_the_barrier": "0.13 eV, or 9% of HSE06's barrier", "all_give_the_reaction_energy_one_sign": true}, "paths": {"HSE06": {"distance_along_it_angstrom": [0.0, 0.43, 0.97, 1.4, 1.86, 2.35, 2.89], "uncorrected_energy_eV": [0.0, 0.09, 0.51, 1.02, 1.54, 0.66, 0.56], "lengths_angstrom": {"In12–O89": [2.23, 2.32, 2.6, 2.76, 2.73, 2.74, 2.93], "In12–H231": [1.92, 1.85, 1.77, 1.74, 1.81, 2.1, 2.15], "O89–H231": [2.86, 2.68, 2.39, 2.03, 1.48, 0.99, 0.97]}}, "r²SCAN": {"distance_along_it_angstrom": [0.0, 0.55, 1.2, 1.79, 2.18, 2.55, 2.9], "uncorrected_energy_eV": [0.0, 0.17, 0.86, 1.57, 0.9, 0.74, 0.71], "lengths_angstrom": {"In12–O89": [2.22, 2.34, 2.64, 2.67, 2.64, 2.78, 2.9], "In12–H231": [1.92, 1.84, 1.75, 1.81, 2.02, 2.13, 2.12], "O89–H231": [2.87, 2.59, 2.15, 1.48, 1.01, 0.98, 0.98]}}}, "hydrogen's_vibrations_in_r²SCAN": {"moving_atoms_with_all_others_held": ["H231"], "harmonic_modes_per_cm": {"start": [592, 718, 1229], "top": ["1226i", 644, 1447], "end": [518, 916, 3247]}, "zero_point_energy_to_add_eV": {"barrier": {"H": -0.028, "D": -0.02}, "reverse_barrier": {"H": -0.161, "D": -0.114}, "reaction_energy": {"H": 0.133, "D": 0.094}}}, "rates": {"about": "Estimates as (kT/h) exp(−barrier/kT), with any zero-point term above, and with no entropy or tunnelling. They are for atoms that already lie as at that end, so the supply of a reactant isn't in them. A barrier under 0.15 eV has none, nor has a path with no top between its ends, or an end that is held or that lies over a dip. The isotope ratio is from the harmonic partition functions of the modes above. An error of 0.1 eV is a factor of 18 at 125 °C, and of 6 at 400 °C.", "forward at 125 °C": {"log10_per_second": {"HSE06": -6.0, "HISS": -7.6, "r²SCAN": -6.3}, "spread_in_decades": 1.6, "rate_over_that_with_D_for_every_moving_H": 1.4}, "forward at 400 °C": {"log10_per_second": {"HSE06": 2.0, "HISS": 1.0, "r²SCAN": 1.8}, "spread_in_decades": 1.0, "rate_over_that_with_D_for_every_moving_H": 1.4}, "reverse at 125 °C": {"log10_per_second": {"HSE06": 2.8, "HISS": 2.0, "r²SCAN": 4.3}, "spread_in_decades": 2.3, "rate_over_that_with_D_for_every_moving_H": 4.2}, "reverse at 400 °C": {"log10_per_second": {"HSE06": 7.2, "HISS": 6.7, "r²SCAN": 8.1}, "spread_in_decades": 1.4, "rate_over_that_with_D_for_every_moving_H": 2.5}}, "electrons_in_HSE06": {"gap of bixbyite In₂O₃, eV": 2.6, "start": {"iao_charges": {"H231": -0.22, "In12": 1.12, "In21": 1.17, "In16": 1.22, "In24": 1.21, "O89": -0.8}, "localised orbitals over the valence edge of bixbyite In₂O₃": [{"eV": 4.58, "spin": "both", "filling": 0.0, "largest_shares": {"In12": 0.07, "H231": 0.05, "In16": 0.05, "O62": 0.04}}]}, "top": {"iao_charges": {"H231": 0.09, "In12": 0.85, "In21": 1.17, "In16": 1.2, "In24": 1.2, "O89": -0.79}, "localised orbitals over the valence edge of bixbyite In₂O₃": [{"eV": 1.04, "spin": "both", "filling": 1.0, "largest_shares": {"O89": 0.25, "H231": 0.24, "In12": 0.13, "O61": 0.04}}, {"eV": 4.47, "spin": "both", "filling": 0.0, "largest_shares": {"In21": 0.08, "In24": 0.05, "O49": 0.05, "O62": 0.04}}]}, "end": {"iao_charges": {"H231": 0.33, "In12": 0.66, "In21": 1.13, "In16": 1.19, "In24": 1.17, "O89": -0.71}, "localised orbitals over the valence edge of bixbyite In₂O₃": [{"eV": 1.27, "spin": "both", "filling": 1.0, "largest_shares": {"In12": 0.29, "H231": 0.11, "O61": 0.06, "O73": 0.06}}, {"eV": 4.47, "spin": "both", "filling": 0.0, "largest_shares": {"In16": 0.06, "In12": 0.06, "In21": 0.05, "O62": 0.04}}]}}, "ends_in_HSE06": {"start": [{"atom": "H231", "bonds_angstrom": {"In12": 1.917}}, {"atom": "In12", "bonds_angstrom": {"H231": 1.917, "O105": 2.167, "O95": 2.193, "O61": 2.201, "O89": 2.231, "O73": 2.253}}, {"atom": "In21", "bonds_angstrom": {"O54": 2.129, "O49": 2.151, "O74": 2.151, "O60": 2.164, "O62": 2.165}}, {"atom": "In16", "bonds_angstrom": {"O93": 2.076, "O96": 2.13, "O77": 2.131, "O62": 2.171, "O63": 2.208}}, {"atom": "In24", "bonds_angstrom": {"O57": 2.077, "O63": 2.096, "O73": 2.153, "O49": 2.161, "O55": 2.179}}, {"atom": "O89", "bonds_angstrom": {"In7": 2.149, "In3": 2.21, "In12": 2.231, "In10": 2.291}, "bond_angles_degrees": [98.4, 98.9, 103.0, 108.6, 114.9, 128.7]}], "end": [{"atom": "H231", "bonds_angstrom": {"O89": 0.972, "In12": 2.147}, "bond_angles_degrees": [136.5]}, {"atom": "In12", "bonds_angstrom": {"H231": 2.147, "O73": 2.15, "O61": 2.199, "O105": 2.306, "O95": 2.327}}, {"atom": "In21", "bonds_angstrom": {"O54": 2.142, "O74": 2.15, "O60": 2.159, "O49": 2.165, "O62": 2.172}}, {"atom": "In16", "bonds_angstrom": {"O93": 2.071, "O77": 2.147, "O62": 2.155, "O96": 2.166, "O63": 2.228}}, {"atom": "In24", "bonds_angstrom": {"O57": 2.061, "O63": 2.103, "O49": 2.154, "O73": 2.171, "O55": 2.192}}, {"atom": "O89", "bonds_angstrom": {"H231": 0.972, "In7": 2.087, "In3": 2.231, "In10": 2.354}, "bond_angles_degrees": [98.5, 100.1, 102.9, 114.3, 120.0, 120.5]}]}, "near_atoms_in_HSE06_angstrom": {"start": {"H231": [0.13, 0.84, 1.3], "O89": [0.08, -0.8, -1.04], "In12": [1.6, 0.14, 0.3], "In10": [-1.26, -2.36, -0.04], "In7": [-1.24, 0.16, -2.44], "O96": [-2.19, 1.58, -0.92], "O74": [-2.15, -1.22, 1.54], "O105": [2.4, 1.49, -1.19], "O95": [2.86, -1.26, -0.83], "In21": [-1.25, 0.17, 2.92], "In16": [-1.36, 2.86, 0.56], "O108": [-2.72, -1.17, -1.2], "In3": [1.41, -2.17, -2.16], "O62": [-2.52, 1.56, 1.85], "O61": [2.43, -1.14, 1.89], "O185": [-0.04, 1.87, -2.99], "O73": [2.78, 1.61, 1.53], "O107": [0.29, -3.54, -1.1], "O60": [0.21, -1.14, 3.84], "In24": [1.4, 2.46, 2.94], "O63": [0.17, 3.77, 1.87], "O192": [2.17, -0.83, -3.62], "In4": [3.7, 0.16, -2.2], "O49": [-0.21, 1.62, 4.11], "In20": [3.86, 0.2, 2.87]}, "top, those over 0.1 Å from the start": {"H231": [0.0, 0.0, 0.0], "O89": [-0.11, -0.87, -1.19], "In12": [1.72, 0.24, 0.49], "In7": [-1.28, 0.17, -2.54], "O108": [-2.83, -1.2, -1.17], "O61": [2.55, -1.14, 1.99], "O73": [2.87, 1.66, 1.61], "In20": [3.94, 0.21, 2.94]}, "end, those over 0.1 Å from the start": {"H231": [0.06, -0.17, -0.69], "O89": [-0.14, -0.88, -1.33], "In12": [1.66, 0.29, 0.66], "In10": [-1.34, -2.43, -0.03], "In7": [-1.32, 0.23, -2.65], "O95": [2.77, -1.2, -0.73], "In21": [-1.14, 0.15, 2.88], "O108": [-2.81, -1.22, -1.17], "O61": [2.6, -1.14, 2.04], "O73": [2.96, 1.69, 1.65], "In20": [3.98, 0.22, 2.97]}}, "run_times": ["r²SCAN relaxation in our DFT code (230 atoms): 73 s on 16 vCPUs (AMD EPYC).", "r²SCAN single point with a search for lower states in our DFT code, 4 runs (230 atoms): 97 to 107 s each on 16 vCPUs (AMD EPYC).", "sketches of the reaction's routes from a model of springs: 5 s on 2 vCPUs (AMD EPYC).", "searches for saddles and their ends with a learned potential, and not DFT (230 atoms): 40 s on one shared H100.", "r²SCAN single point in our DFT code, 4 runs (230 atoms): 31 to 36 s each on 16 vCPUs (AMD EPYC).", "r²SCAN relaxation of a reaction's end in our DFT code, 8 runs (230 atoms): 62 to 318 s each on 16 vCPUs (AMD EPYC, Intel Xeon).", "r²SCAN elastic band in our DFT code (230 atoms): 494 s on 16 vCPUs (Intel Xeon).", "HSE06 relaxation in our DFT code (230 atoms): 186 s on 16 vCPUs (AMD EPYC).", "HSE06 single point with a search for lower states in our DFT code (230 atoms): 371 s on 32 vCPUs (AMD EPYC).", "HSE06 relaxation of a reaction's end in our DFT code, 2 runs (230 atoms): 11 to 12 s each on one H200.", "HSE06 elastic band in our DFT code (230 atoms): 63 s on one H200.", "HSE06 single point with a search for lower states in our DFT code, 3 runs (230 atoms): 27 to 28 s each on one H200.", "HISS single point with a search for lower states in our DFT code, 3 runs (230 atoms): 42 to 55 s each on one H200.", "HISS single point with a search for lower states in our DFT code (230 atoms): 462 s on 32 vCPUs (AMD EPYC).", "r²SCAN displacements of hydrogen in our DFT code, 3 runs (230 atoms): 114 to 232 s each on 16 vCPUs (AMD EPYC, Intel Xeon)."]}